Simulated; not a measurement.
{"formula": "BaV2O6·H2O", "space_group": "P2_12_12_1", "property": "relaxed structure and ground state", "method": {"name": "PBE+U (U = 2.4 eV on V)", "program": "dft", "in_general": "The crystal is relaxed with density functional theory in a plane-wave PAW code, using PBE+U, with spin. That is PBE, a GGA functional, with Dudarev's U of 2.4 eV on V, 2.8 eV on Cr, 3.9 eV on Mn, 3.5 eV on Fe, 3.32 eV on Co, 6.2 eV on Ni, 4.38 eV on Mo and 6.2 eV on W. DFT starts from a learned potential's guess (PET-MAD or PET-OMat) where that lies near the starting structure, and from the starting structure too where the guess goes far. A few collinear magnetic orders are tried wherever a moment survives, and the relaxation keeps the starting symmetry unless such an order, or an order of the orbitals, lowers it. All this is at 0 K, for perfectly ordered crystals, without zero-point energy, spin–orbit coupling or long-range dispersion forces. Each U acts on the metal's d orbitals, made orthogonal to its neighbours' orbitals. The values are those that Wang et al. use (2021, Sci. Rep. 11, 15496), but we refitted V's, Cr's and Fe's to measured enthalpies, since theirs act on other orbitals and are too strong on these. With a U the d electrons can settle in several states. So where a magnetic ion's electrons have a choice of orbitals, or a magnet has little or no gap, the DFT code searches for the lowest state within the cell. Where its orbitals have less symmetry than the crystal, the atoms are free to follow.", "caveats": ["The reference energies of O₂, F₂, Cl₂ and each metal with a U, and most values of U, were fitted to measured formation enthalpies, which may have included this crystal's."]}, "structure": {"cell": {"a": 7.456, "b": 9.089, "c": 10.301}, "sites": [["Ba", "4a", 0.2206, 0.1164, 0.4715], ["V", "4a", 0.0211, 0.778, 0.676], ["V", "4a", 0.2017, 0.5058, 0.484], ["O", "4a", -0.002, 0.2426, 0.6663], ["O", "4a", 0.0531, 0.606, 0.5901], ["O", "4a", 0.0707, 0.3909, 0.3986], ["O", "4a", 0.0908, 0.8737, 0.3425], ["O", "4a", 0.1559, 0.5996, 0.0636], ["O", "4a", 0.184, 0.3663, 0.8796], ["O", "4a", 0.1934, 0.8895, 0.6576], ["H", "4a", 0.0237, 0.8832, 0.2603], ["H", "4a", 0.1512, 0.778, 0.3395]], "relaxed_in": "PBE+U (U = 2.4 eV on V)", "starting_structure": "one from the Crystallography Open Database (Avtamonova et al., Izvestiya Akademii Nauk SSSR, Neorganicheskie Materialy, 1988), to which we added H by geometry", "before_relaxation": {"space_group": "P2_12_12_1", "cell": {"a": 7.412, "b": 9.011, "c": 9.741}, "sites": [["Ba", "4a", 0.2448, 0.0999, 0.4794], ["V", "4a", 0.0343, 0.7667, 0.6771], ["V", "4a", 0.2296, 0.4954, 0.4953], ["O", "4a", 0.0089, 0.2387, 0.6584], ["O", "4a", 0.054, 0.5894, 0.5916], ["O", "4a", 0.118, 0.3785, 0.396], ["O", "4a", 0.125, 0.861, 0.321], ["O", "4a", 0.1341, 0.6052, 0.0925], ["O", "4a", 0.144, 0.3736, 0.8959], ["O", "4a", 0.2213, 0.8639, 0.6709], ["H", "4a", 0.0615, 0.8351, 0.2348], ["H", "4a", 0.1735, 0.7696, 0.3637]]}}, "values": {"volume_Å3_per_atom": 14.54, "density_g_per_cm3": 3.36, "formation_energy_eV_per_atom": -2.353, "band_gap_eV": 3.19, "least_direct_gap_eV": 3.25, "magnetic_order": "none"}, "notes_on_the_results": {"notes": ["Relaxed BaV₂O₆·H₂O: space group P2_12_12_1, 48 atoms in the primitive cell, 14.54 Å³ per atom, 3.36 g/cm³", "Neighbours: Ba has 10 O at 2.75 to 3.30 Å. V1 and V2 have 4 O at 1.65 to 1.82 Å [VO₄ tetrahedron, uneven bonds, angles 106 to 113°]. O1, O3 and O5 have 1 V at 1.65 to 1.68 Å and 2 Ba at 2.82 to 2.93 Å. O2 has 2 V at 1.80 and 1.81 Å (144° apart) and 1 Ba at 3.26 Å. O4 has 2 H at 0.98 and 0.99 Å (106° apart) and 1 Ba at 2.75 Å. O6 has 2 V at 1.80 and 1.82 Å (151° apart). O7 has 1 V at 1.65 Å and 2 Ba at 2.82 and 3.30 Å. H1 and H2 have 1 O at 0.98 to 0.99 Å, and face 1 O at 1.78 to 1.84 Å (O–H···O 158 to 172°). The shortest V–V distance is 3.44 Å and Ba–V 3.54 Å.", "DFT ends in this structure both from the starting structure and from a learned potential's guess.", "Formation energy: −2.353 eV per atom, from bcc Ba (space group Im-3m), V's fitted energy, O₂'s fitted energy and H₂ molecules.", "Magnetism: no moments survive from a start with parallel spins.", "Occupations of the d shells' natural orbitals, out of 1 for each spin, with U = 2.4 eV on V: V1, 0.38, 0.36, 0.32, 0.31, 0.28 in both spins; V2, 0.38, 0.35, 0.32, 0.30, 0.28 in both spins.", "Band gap (PBE+U): 3.19 eV, indirect, from Γ to the zone-boundary point k = (0.5, 0.5, 0). The least direct gap is 3.25 eV, at Γ. Here k is in the reciprocal axes of the conventional cell."]}, "run_times": {"this_calculation": ["The learned potential PET-OMat, first guess at the structure, which DFT may not use (48 atoms): 13 s on 4 vCPUs (Intel Xeon).", "PBE+U single point, 3 runs (48 atoms): from 20 s (3×3×3 k-mesh, spin-polarised) to 29 s (72 k-points) on 16 vCPUs (AMD EPYC), summing to 71 s.", "PBE+U relaxation, 2 runs (48 atoms): 35 s (3×3×3 k-mesh, 6 steps) and 35 s (12 k-points, 8 steps) on 16 vCPUs (Intel Xeon).", "PBE+U single point with band energies, 2 runs (48 atoms, 72 k-points): 52 s (bands at 48 k-points) and 61 s (bands at 19 k-points) on 16 vCPUs.", "Together these used 69 vCPU-minutes."]}}